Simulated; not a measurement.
{"formula": "YAg6Si2", "space_group": "P4/mmm", "property": "Bader charges", "method": {"name": "r²SCAN, with Bader's analysis of the density", "program": "our DFT code", "known_error": "In our tests on over 100 crystals, our DFT code's and VASP's mean charges of an element differed by 0.01 e in the median, and by about 0.3 e at most, in perchlorates, where our DFT code's match a calculation with all the electrons."}, "notes": ["Sites are numbered by element in the order of the structure's list, and are given only where an element's atoms differ by 0.05 e or more.", "A Bader charge is not an oxidation state: in a salt it's usually smaller, and in an alloy it also counts how the atoms share the space.", "Our own script averages the atoms' charges, and gives any maximum of the density on a bond between two like atoms of a non-metal or metalloid to those atoms.", "Electrons between the atoms, as in an electride, count as an atom's unless the density has a maximum there."], "structure": {"cell": {"a": 4.131, "c": 9.448}, "sites": [["Y", "1a", 0, 0, 0], ["Ag", "1b", 0, 0, 0.5], ["Ag", "1d", 0.5, 0.5, 0.5], ["Ag", "4i", 0, 0.5, 0.2811], ["Si", "2h", 0.5, 0.5, 0.1206]], "relaxed_in": "r²SCAN", "starting_structure": "a calculated one from the Alexandria database"}, "values": {"mean_charges_e": {"Y": 1.74, "Ag": -0.15, "Si": -0.42}, "charges_of_unlike_sites_e": {"Ag1": -0.04, "Ag2": -0.03, "Ag3": -0.21}, "mean_basin_volumes_Å3": {"Y": 16.0, "Ag": 18.1, "Si": 18.5}}, "ground_state": {"method": "r²SCAN", "program": "our DFT code", "energy_above_hull_meV_per_atom": 30, "magnetic_order": "none"}, "run_times": {"this_property": ["Our DFT code, r²SCAN single point with Bader charges (9 atoms, 576 k-points): 22 s on 4 vCPUs (AMD EPYC)."]}}